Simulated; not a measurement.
{"formula": "Ba2NiIrO6", "space_group": "Fm-3m", "property": "electronic permittivity and Born charges", "method": {"name": "HSE06 perturbation theory, with the ions held, on the structure from r²SCAN+U (U = 2.4 eV on Ni), in its magnetic order and averaged over that order's domains", "program": "dft", "known_error": "In our tests of HSE06 on 15 magnetic insulators, beside four in which it gave no value or didn't finish, the electronic permittivity was typically 6% from the measured one, and no crystal's mean error was much over 10%, except in two compounds of Eu, whose values were 20 and 51% too high, but no tested crystal had a moment on a 4d or 5d metal."}, "notes": ["The indices and the reflectance, at normal incidence, hold well below the gap and above the vibrations, and the polarisability is by Clausius and Mossotti's relation.", "Tensors have x along a and y in the plane of a and b, and a Born tensor is that of the atom at its site's listed position, with a row for each direction of the field.", "The structure's stability wasn't tested in HSE06.", "The values leave out spin–orbit coupling.", "The remaining notes are on the crystal's structure and ground state.", "With spin–orbit coupling a gap in r²SCAN+U is usually too narrow, so it needn't be nearer the real one than the gap without.", "The magnetic orders were compared without spin–orbit coupling, which is strong on Ir, and can change which is lowest.", "r²SCAN+U can choose the wrong magnetic order, or give one to a crystal that really has none."], "caution": "Some of these results are doubtful; see the notes after them.", "structure": {"cell": {"a": 8.056}, "sites": [["Ba", "8c", 0.25, 0.25, 0.25], ["Ni", "4a", 0, 0, 0], ["Ir", "4b", 0.5, 0.5, 0.5], ["O", "24e", 0.2591, 0, 0]], "relaxed_in": "r²SCAN+U (U = 2.4 eV on Ni)", "starting_structure": "a calculated one from the Alexandria database"}, "values": {"electronic_permittivity": 5.85, "refractive_index": 2.42, "principal_refractive_indices": [2.419, 2.419, 2.419], "birefringence": 0.0, "reflectance_below_the_gap": 0.172, "electronic_polarisability_Å3_per_formula_unit": 19.3, "electronic_permittivity_tensor": [[5.85, 0, 0], [0, 5.85, 0], [0, 0, 5.85]], "born_charges_e": [{"site": "Ba", "mean": 2.8}, {"site": "Ni", "mean": 3.24}, {"site": "Ir", "mean": 6.53}, {"site": "O", "mean": -2.56, "tensor": [[-4.24, 0, 0], [0, -1.72, 0], [0, 0, -1.72]]}]}, "ground_state": {"method": "r²SCAN+U", "program": "dft", "energy_above_hull_meV_per_atom": 0, "magnetic_order": "antiferromagnetic"}, "notes_on_the_results": {"notes": ["Where the gap without exact exchange is narrow or closed, as it is here, HSE06's electronic permittivity can be far off.", "The remaining notes are on the crystal's structure and ground state.", "In its magnetic order, a distortion shifts atoms by up to 0.01 Å, which is averaged out in the structure that is given.", "The ground state's band edges weren't searched for again with spin–orbit coupling, so its gap with that may be too wide.", "The crystal has moments on Ir, which has no U, and in our tests on such compounds the gap in r²SCAN+U was typically a third of HSE06's."]}, "run_times": {"this_property": ["HSE06 single point (40 atoms, 16 k-points, spin-polarised): 93 s on 16 vCPUs (AMD EPYC).", "HSE06 DFPT permittivity and Born charges with their ground state (40 atoms, 16 k-points, spin-polarised): 81 min on 32 vCPUs (Intel Xeon).", "Together these used 44 vCPU-hours."]}}